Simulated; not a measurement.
{"formula": "CaCo(CO3)2", "space_group": "R-3", "property": "phonon spectrum", "method": {"name": "harmonic phonons by finite displacements in r²SCAN+U", "program": "The DFT code for the forces and phonopy 4.13 for the interpolation, with our own scripts for the force constants and sums", "known_error": "In our tests of r²SCAN on magnetic insulators, mostly with a U, the highest optical frequency at Γ, without any longitudinal shift, was typically 1% from the measured one and at worst 35% (17 crystals), and the entropy, which lacks the spins' part, up to 22% too low (4)."}, "notes": ["The force constants are from frozen waves at 8 distinct wavevectors, on a superlattice that is at least 9 Å across. One 10.5 Å across wasn't run, since it might have passed our limits on one calculation's memory, time or number of runs.", "Its magnetic state has less symmetry than its space group, as has any distortion that comes with it, which can split modes, and where it makes two kinds of one named point, the softer is listed.", "The LO–TO splitting is from Born charges and ε∞ found by perturbation theory with PBEsol+U, on the crystal as relaxed in PBEsol+U, with a U of 3.32 eV on Co, so the longitudinal modes and the highest frequency are less sure than the rest.", "The optical frequencies at Γ are without the shift of the longitudinal modes.", "On a superlattice under 10 Å across the displacements may be off by 5% or more, since it has few of the long waves on which they rest.", "The sums over the modes are given whether or not the crystal survives to each temperature, and leave out anharmonicity, thermal expansion and the spins' part.", "An instability between the calculated wavevectors could be missed, as could a weak one to a uniform strain.", "The Debye temperature is that of a Debye spectrum with the same mean frequency, and can lie far from the usual one, which rests on the sound waves.", "The dispersion's lines are in the reciprocal axes of the conventional cell, and run from Γ up to the wave that doubles the primitive cell. A point with * is interpolated, which is least sure for the lowest branches, and can make a real mode imaginary. At ζ = 0 the longitudinal modes have their shift for that direction. On a superlattice under 10 Å across, a low mode with * can be off by half or more, as one was in our test of HfVGe. The moments make some equivalent directions unlike. Each line is only one of those, and its indices don't say which.", "Wavevectors q are in the reciprocal axes of the conventional cell.", "The remaining notes are on the crystal's structure and ground state.", "In our tests on oxides, the gap in r²SCAN with a U missed measured ones by 0.5 eV on average, and was about as often too wide as too narrow.", "r²SCAN+U can choose the wrong magnetic order, or give one to a crystal that really has none."], "structure": {"cell": {"a": 4.83, "c": 15.932}, "sites": [["Ca", "3a", 0, 0, 0], ["Co", "3b", 0, 0, 0.5], ["C", "6c", 0, 0, 0.2423], ["O", "18f", 0.0244, 0.2775, 0.2434]], "relaxed_in": "r²SCAN+U (U = 2.3 eV on Co)", "starting_structure": "a calculated one from the Alexandria database"}, "values": {"has_imaginary_modes": false, "highest_frequency_cm-1": 1555, "optical_frequencies_at_gamma_cm-1": [142, 143, 146, 179, 179, 224, 224, 231, 257, 298, 298, 316, 316, 336, 367, 718, 718, 725, 725, 856, 861, 1096, 1096, 1408, 1408, 1422, 1422], "highest_longitudinal_frequency_at_gamma_cm-1": 1555, "frequencies_at_zone_boundary_cm-1": {"q = (0, 1/2, 1)": [78, 124, 135, 138, 160, 174, 190, 194, 203, 215, 255, 280, 284, 308, 322, 338, 339, 350, 708, 715, 721, 724, 858, 860, 1093, 1096, 1411, 1439, 1463, 1533], "q = (0, 0, 3/2)": [94, 94, 119, 119, 147, 175, 175, 195, 220, 221, 221, 222, 301, 302, 315, 315, 368, 412, 718, 718, 725, 725, 867, 869, 1096, 1096, 1404, 1404, 1426, 1426], "q = (1/2, 0, 1/2)": [95, 116, 133, 146, 172, 173, 186, 204, 207, 219, 236, 239, 306, 310, 314, 322, 347, 350, 708, 716, 721, 726, 859, 860, 1093, 1095, 1419, 1444, 1484, 1524]}, "dispersion_cm-1": {"(ζ, 0, 0)": {"ζ = 0": [0, 0, 0, 143, 146, 159, 179, 179, 224, 231, 232, 257, 298, 298, 316, 336, 367, 388, 718, 718, 725, 727, 856, 861, 1096, 1096, 1408, 1422, 1422, 1555], "ζ = 3/4*": [70, 88, 122, 146, 154, 176, 194, 195, 208, 211, 235, 258, 297, 311, 326, 332, 340, 369, 714, 718, 722, 724, 861, 862, 1093, 1094, 1412, 1435, 1455, 1488], "ζ = 3/2": [78, 124, 135, 138, 160, 174, 190, 194, 203, 215, 255, 280, 284, 308, 322, 338, 339, 350, 708, 715, 721, 724, 858, 860, 1093, 1096, 1411, 1439, 1463, 1533]}, "(ζ, ζ, 0)": {"ζ = 0": [0, 0, 0, 143, 146, 159, 179, 179, 224, 231, 232, 257, 298, 298, 316, 336, 367, 388, 718, 718, 725, 727, 856, 861, 1096, 1096, 1408, 1422, 1422, 1555], "ζ = 1/3*": [107, 130, 137, 142, 155, 165, 196, 206, 214, 225, 242, 251, 293, 300, 317, 333, 342, 348, 712, 714, 719, 721, 859, 859, 1095, 1095, 1432, 1440, 1480, 1519], "ζ = 1/2": [78, 124, 135, 138, 160, 174, 190, 194, 203, 215, 255, 280, 284, 308, 322, 338, 339, 350, 708, 715, 721, 724, 858, 860, 1093, 1096, 1411, 1439, 1463, 1533]}, "(0, 0, ζ)": {"ζ = 0": [0, 0, 0, 142, 143, 179, 179, 196, 224, 224, 231, 257, 298, 298, 316, 316, 367, 411, 718, 718, 725, 725, 861, 871, 1096, 1096, 1408, 1408, 1422, 1422], "ζ = 3/4*": [54, 54, 90, 142, 142, 171, 171, 203, 223, 224, 224, 242, 299, 300, 316, 316, 367, 411, 718, 718, 725, 725, 864, 870, 1096, 1096, 1405, 1406, 1424, 1425], "ζ = 3/2": [94, 94, 119, 119, 147, 175, 175, 195, 220, 221, 221, 222, 301, 302, 315, 315, 368, 412, 718, 718, 725, 725, 867, 869, 1096, 1096, 1404, 1404, 1426, 1426]}}, "density_of_states": {"bin_width_cm-1": 100, "percent_of_modes": [4, 22, 17, 18, 0, 0, 0, 13, 7, 0, 7, 0, 0, 0, 11, 3]}, "mean_frequency_cm-1": 555, "mean_frequency_by_element_cm-1": {"Ca": 212, "Co": 200, "C": 1012, "O": 520}, "debye_temperature_of_the_mean_frequency_K": 1066, "widest_gap_cm-1": 304, "branch_groups": [{"branches": 18, "range_cm-1": [0, 412], "kinetic_energy_percent": {"O": 60, "Ca": 17, "Co": 17}}, {"branches": 4, "range_cm-1": [708, 727], "kinetic_energy_percent": {"O": 93}}, {"branches": 2, "range_cm-1": [856, 871], "kinetic_energy_percent": {"C": 77, "O": 23}}, {"branches": 2, "range_cm-1": [1092, 1097], "kinetic_energy_percent": {"O": 100}}, {"branches": 4, "range_cm-1": [1401, 1555], "kinetic_energy_percent": {"C": 73, "O": 27}}], "zero_point_energy_meV_per_atom": 103.3, "vibrational_free_energy_meV_per_atom": {"50 K": 103, "100 K": 102, "200 K": 94, "298 K": 80, "600 K": 7, "1000 K": -139}, "vibrational_entropy_J_per_K_mol_atoms": {"50 K": 0.9, "100 K": 4.0, "200 K": 10.8, "298 K": 16.5, "600 K": 29.2, "1000 K": 40.4}, "isochoric_heat_capacity_J_per_K_mol_atoms": {"50 K": 2.3, "100 K": 7.1, "200 K": 12.6, "298 K": 15.6, "600 K": 20.6, "1000 K": 23.0}, "isochoric_specific_heat_at_298_K_J_per_g_K": 0.713, "mean_on_site_force_constant_N_per_m": {"Ca": 128, "Co": 168, "C": 894, "O": 398}, "rms_displacement_along_one_axis_at_298_K_Å": {"Ca": 0.09, "Co": 0.081, "C": 0.083, "O": 0.1}, "rms_displacement_along_one_axis_at_0_K_Å": {"Ca": 0.049, "Co": 0.042, "C": 0.051, "O": 0.061}, "rms_displacement_by_axis_at_298_K_Å": {"Ca": {"c": 0.087, "perpendicular to c": 0.091}, "Co": {"c": 0.09, "perpendicular to c": 0.077}, "C": {"c": 0.088, "perpendicular to c": 0.08}, "O": {"c": 0.116, "perpendicular to c": 0.092}}}, "ground_state": {"method": "r²SCAN+U", "program": "dft", "energy_above_hull_meV_per_atom": 3, "magnetic_order": "antiferromagnetic"}, "notes_on_the_results": {"notes": ["The zone's boundary is listed only where a wave doubles the cell. The softest mode there has 37% of its kinetic energy on Co, 31% on O and 28% on Ca.", "The forces are those of its calculated antiferromagnetic order at 0 K."]}, "run_times": {"this_property": ["r²SCAN+U single point, 153 runs (spin-polarised): from 14 s (20 atoms, 108 k-points) to 61 s (40 atoms, 54 k-points) on 16 vCPUs, summing to 95 min.", "PBEsol+U single point, 4 runs (20 atoms, spin-polarised): from 9 s (24 k-points, light settings) to 17 s (40 k-points) on 4 vCPUs (AMD EPYC), summing to 53 s.", "PBEsol+U single point (20 atoms, 192 k-points, spin-polarised): 21 s on 16 vCPUs (AMD EPYC).", "PBEsol+U search for the lowest filling of the orbitals, 2 runs (20 atoms, 18 k-points, spin-polarised, light settings): 8 to 9 s each on 4 vCPUs (AMD EPYC).", "PBEsol+U relaxation (20 atoms, 40 k-points, spin-polarised, 6 steps): 16 s on 16 vCPUs (AMD EPYC).", "PBEsol+U single point with band energies, 3 runs (20 atoms, 192 k-points, spin-polarised): from 19 s (bands at 15 k-points) to 34 s (bands at 186 k-points) on 16 vCPUs (AMD EPYC), summing to 78 s.", "PBEsol+U DFPT permittivity and Born charges with their ground state (20 atoms, 80 k-points, further k-points of its own for the field's response, spin-polarised): 1.9 min on 16 vCPUs (AMD EPYC).", "phonopy, phonon spectrum and thermal properties from given force constants (10 atoms): 7 s on 4 vCPUs (AMD EPYC).", "phonopy, phonon density of states from given force constants (10 atoms): 4 s on 4 vCPUs (AMD EPYC).", "phonopy, phonon dispersion from given force constants (10 atoms): 2 s on 4 vCPUs (AMD EPYC).", "Together these used 26 vCPU-hours."]}}